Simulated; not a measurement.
{"material": "amorphous SiO₂/largely crystalline HfO₂ with an oxide layer of 50% Al and 50% Sn", "family": "dipole layers between amorphous silica and largely crystalline hafnia", "design": {"dopant": "Al", "codopant": "Sn", "share": 50}, "added_cations_1e14_per_cm2": {"Al": 3.63, "Sn": 3.63}, "method": "Learned potentials made this structure. NEP89 quenched the two films, and PET-MAD relaxed them, and then, with every mass set to 25 u, melted the middle of the stack at 5000 K, held it at 3200 K for 4.5 ps, cooled it to 1400 K in 9 ps and then to 100 K, and relaxed it. r²SCAN at 500 eV (PAW, Γ point, dipole correction) then relaxed it for up to 12 steps, towards 0.12 eV/Å. Atoms tagged 0 stayed where the potentials put them, and those tagged 2 moved as one body. The undoped stacks' and crystalline oxides' values were calculated beforehand in the DFT code, with the same PAW files. A threshold shift is the vacuum step of a blank, which is the same stack with a layer of HfO₂, less this stack's.", "check_against_measurements": "This method missed its check: for six elements, differences between mean shifts were 0.32 V off, where 0.25 was allowed and predicting no change gives 0.44. That supports a large change's direction, and not its size. The other quantities are unchecked. Measured with Al alone, in other stacks: +40 mV for each 10¹⁴/cm² (Suarez-Segovia et al., IEEE Electron Device Letters), and +0.12 V for 0.56 nm of its oxide (Zheng et al., IEEE Transactions on Electron Devices, 2022). No measured shift was compared for Sn.", "limits": "There is no silicon channel, gate metal or fixed charge, and the layer was put at the interface by hand. The potentials have no explicit long-range electrostatics. PET-MAD's energies favour large dipoles more than r²SCAN's do, so it probably exaggerates differences between layers. The slab's free faces can set its gap. The melt's height is fixed by an assumed volume for each oxide, which the added thickness mostly repeats.", "note": "This is one small glass. Its step scatters from glass to glass by 0.6 to 1.2 V, depending on the layer, so only the mean of many is a prediction. A state's shares are as the DFT code divides it among the atoms, and another division would give other shares.", "zero_of_the_shifts": "The blank only adds HfO₂ to HfO₂, which should shift nothing, yet its vacuum step lies 0.26 ± 0.05 V from that of the stack with no layer, for an unknown cause. So the zero of these shifts is unsure by about that much, and those from the blank were mostly more negative than the measured ones.", "threshold_shift_of_all_cells_V": {"mean": 0.034, "standard_error": 0.079, "cells": 118, "mean_from_the_stack_with_no_layer": 0.298}, "r2SCAN": {"vacuum_step_hafnia_less_silica_eV": -2.013, "slab_gap_eV": 2.962, "highest_filled_state_shares": {"Si": 0.04, "O": 0.95, "Hf": 0.0, "Sn": 0.0, "Al": 0.01}, "lowest_empty_state_shares": {"Si": 0.03, "O": 0.57, "Hf": 0.11, "Sn": 0.28, "Al": 0.02}, "threshold_shift_V": 0.038, "largest_force_left_eV_per_angstrom": 0.07, "dopants": {"Al": {"effective_coordination_number": 4.29, "oxygen_bond_angstrom": 1.817, "share_of_its_oxygens_on_Si": 0.25, "share_of_its_oxygens_on_Hf": 0.75}, "Sn": {"effective_coordination_number": 4.48, "oxygen_bond_angstrom": 2.002, "share_of_its_oxygens_on_Si": 0.33, "share_of_its_oxygens_on_Hf": 0.61}}, "Si_O_Si_bridges": 40, "oxygens_on_one_Si": 16, "O_O_bonds": 0}, "structure_from_the_learned_potentials": {"cell_angstrom": [10.5, 10.5, 29.0], "elements": "Si Si O O O Si O Si Si O O Si O O Si O O O O O O Si O O Si Si Si Si O O O Si O O O O Si O Si O O O O O Si O O O Si O O Si O Si O O Si O O O Si O Si O O O O O Si O Si O O O O Hf O Hf O Hf O O Hf O Hf Hf O O Hf O O O Hf O Hf O Hf O O O Hf O Hf O Hf Hf O Hf O O O O O O O O O O O O Hf O O O O Hf Hf O O Hf O O O Hf Hf Hf O Hf O O Hf O O O Sn O O O Sn Al Al Al Sn O Al O O O O O O O O Sn O O", "tags": "0110110001000111101101101011110110011101111111001001001110100000110001002121111122221222211212122111112211122121112121212212121212222122211122111111111111111111111111", "positions_angstrom": [[5.265, 9.789, 6.265], [7.467, 5.805, 9.286], [10.485, 8.198, 12.41], [4.364, 3.748, 6.67], [8.459, 5.141, 10.348], [2.345, 4.137, 14.548], [2.082, 4.79, 7.32], [4.171, 7.804, 8.278], [0.012, 1.104, 6.992], [3.983, 0.287, 14.798], [4.382, 6.175, 7.998], [0.307, 8.926, 6.0], [2.952, 1.602, 7.475], [4.51, 10.16, 11.502], [7.85, 10.489, 13.379], [8.281, 1.47, 12.759], [8.666, 0.608, 10.294], [5.263, 8.869, 7.642], [10.49, 6.308, 14.117], [8.46, 10.0, 14.829], [6.665, 4.502, 8.791], [5.26, 8.818, 10.95], [1.806, 2.934, 9.223], [0.81, 10.486, 6.104], [0.447, 1.564, 14.791], [8.231, 9.89, 6.237], [0.765, 9.407, 13.152], [8.151, 9.58, 10.585], [2.744, 4.595, 13.048], [2.945, 1.747, 12.076], [0.596, 0.721, 8.49], [8.434, 1.952, 11.189], [1.615, 5.101, 15.668], [3.448, 6.298, 5.629], [4.139, 8.991, 5.339], [7.299, 4.315, 15.202], [3.041, 0.264, 11.457], [9.683, 2.997, 11.007], [2.056, 1.378, 8.808], [5.592, 7.926, 12.241], [9.102, 8.466, 9.833], [4.212, 8.137, 9.854], [6.548, 6.674, 10.242], [7.029, 2.637, 10.696], [9.909, 4.521, 10.42], [3.648, 5.627, 17.957], [1.498, 8.148, 5.209], [10.365, 4.466, 8.797], [9.893, 6.646, 12.624], [6.758, 9.815, 5.579], [2.825, 8.132, 7.42], [5.986, 3.356, 9.678], [8.307, 6.558, 8.09], [2.994, 7.885, 5.812], [2.065, 9.729, 12.25], [2.684, 0.398, 9.884], [5.331, 1.112, 14.391], [8.932, 0.849, 6.629], [0.278, 0.443, 13.583], [9.318, 9.075, 5.311], [3.603, 5.219, 6.89], [0.397, 2.699, 6.881], [4.455, 2.186, 7.276], [5.073, 0.924, 6.439], [4.721, 3.976, 10.483], [0.081, 5.565, 11.521], [5.297, 2.321, 8.675], [10.45, 8.149, 7.419], [1.056, 3.74, 7.99], [8.234, 9.44, 12.218], [9.045, 8.014, 8.248], [8.076, 9.159, 7.67], [2.125, 5.657, 23.731], [3.158, 1.568, 19.466], [9.121, 5.657, 23.728], [7.679, 5.806, 16.618], [3.001, 10.399, 17.608], [3.567, 6.542, 19.796], [1.63, 7.338, 19.708], [7.404, 0.303, 19.46], [9.114, 2.847, 23.787], [2.12, 0.406, 23.737], [0.372, 1.698, 23.365], [0.376, 0.445, 21.781], [0.64, 6.998, 15.825], [9.128, 9.536, 22.268], [9.126, 0.408, 23.739], [0.371, 3.171, 21.979], [3.873, 6.946, 23.363], [8.575, 0.822, 17.496], [4.151, 8.127, 18.445], [5.622, 8.096, 23.79], [7.476, 4.041, 19.265], [5.618, 0.406, 23.724], [2.612, 9.796, 15.772], [7.381, 0.439, 21.781], [2.124, 4.284, 22.26], [0.455, 5.885, 17.668], [2.07, 4.774, 19.787], [7.441, 9.003, 18.157], [7.822, 2.552, 16.219], [7.301, 6.032, 18.542], [9.118, 4.282, 22.261], [7.359, 5.693, 21.781], [0.149, 5.89, 19.699], [3.983, 10.11, 19.396], [5.596, 0.945, 18.794], [5.616, 4.286, 22.264], [2.125, 2.849, 23.788], [9.217, 4.535, 20.162], [2.123, 8.099, 23.789], [2.827, 7.722, 16.094], [2.213, 9.621, 20.187], [3.093, 2.784, 17.355], [7.377, 8.417, 21.978], [8.379, 2.146, 19.516], [5.618, 5.654, 23.742], [9.038, 9.778, 20.152], [3.861, 0.437, 21.776], [1.466, 2.787, 14.432], [5.624, 9.528, 22.26], [5.616, 2.847, 23.788], [0.133, 8.757, 17.345], [3.874, 8.413, 21.97], [5.915, 9.437, 20.181], [3.868, 1.697, 23.357], [1.935, 4.425, 17.677], [3.87, 3.161, 21.963], [5.578, 3.881, 20.067], [7.372, 6.946, 23.365], [0.376, 8.417, 21.968], [0.377, 5.694, 21.776], [7.366, 3.167, 21.969], [0.385, 9.064, 19.425], [0.376, 6.95, 23.359], [2.125, 9.535, 22.262], [3.877, 5.69, 21.779], [7.206, 7.657, 19.828], [3.791, 4.104, 15.343], [5.504, 6.832, 20.219], [7.368, 1.7, 23.359], [9.128, 8.097, 23.791], [0.646, 2.858, 18.043], [5.664, 5.174, 12.753], [4.648, 2.708, 18.665], [8.284, 6.57, 12.653], [1.225, 0.805, 16.039], [8.904, 7.287, 16.12], [5.461, 4.729, 14.615], [9.838, 1.768, 18.535], [4.194, 7.039, 17.001], [6.633, 6.545, 12.009], [8.787, 9.335, 16.665], [5.145, 2.59, 13.626], [1.96, 1.416, 18.028], [9.378, 7.398, 19.749], [0.529, 0.518, 18.776], [6.246, 0.09, 13.551], [8.595, 4.108, 17.402], [1.108, 8.805, 14.66], [6.297, 3.344, 17.661], [9.53, 2.168, 15.28], [6.227, 1.55, 15.664], [4.015, 3.383, 12.142], [5.658, 6.339, 16.082], [6.594, 9.417, 10.205]]}, "structure_after_r2SCAN": {"cell_angstrom": [10.5, 10.5, 29.0], "elements": "Si Si O O O Si O Si Si O O Si O O Si O O O O O O Si O O Si Si Si Si O O O Si O O O O Si O Si O O O O O Si O O O Si O O Si O Si O O Si O O O Si O Si O O O O O Si O Si O O O O Hf O Hf O Hf O O Hf O Hf Hf O O Hf O O O Hf O Hf O Hf O O O Hf O Hf O Hf Hf O Hf O O O O O O O O O O O O Hf O O O O Hf Hf O O Hf O O O Hf Hf Hf O Hf O O Hf O O O Sn O O O Sn Al Al Al Sn O Al O O O O O O O O Sn O O", "tags": "0110110001000111101101101011110110011101111111001001001110100000110001002121111122221222211212122111112211122121112121212212121212222122211122111111111111111111111111", "positions_angstrom": [[5.265, 9.789, 6.265], [7.48, 5.798, 9.28], [10.619, 8.19, 12.375], [4.364, 3.748, 6.67], [8.466, 5.136, 10.353], [2.553, 4.123, 14.46], [2.082, 4.79, 7.32], [4.171, 7.804, 8.278], [0.012, 1.104, 6.992], [4.167, 0.318, 14.735], [4.382, 6.175, 7.998], [0.307, 8.926, 6.0], [2.952, 1.602, 7.475], [4.654, 10.204, 11.422], [8.008, 10.466, 13.334], [8.401, 1.46, 12.731], [8.722, 0.617, 10.255], [5.263, 8.869, 7.642], [10.637, 6.279, 14.06], [8.645, 9.983, 14.773], [6.665, 4.502, 8.791], [5.346, 8.812, 10.911], [1.806, 2.932, 9.225], [0.81, 10.486, 6.104], [0.714, 1.517, 14.723], [8.231, 9.89, 6.237], [0.955, 9.361, 13.101], [8.231, 9.584, 10.547], [2.876, 4.581, 12.954], [3.077, 1.719, 12.065], [0.596, 0.721, 8.49], [8.487, 1.949, 11.159], [1.805, 5.063, 15.563], [3.448, 6.298, 5.629], [4.139, 8.991, 5.339], [7.579, 4.242, 15.084], [3.165, 0.252, 11.408], [9.717, 3.007, 10.992], [2.056, 1.378, 8.808], [5.675, 7.952, 12.227], [9.171, 8.459, 9.819], [4.249, 8.141, 9.856], [6.587, 6.694, 10.234], [7.06, 2.61, 10.688], [9.925, 4.528, 10.404], [3.988, 5.588, 17.834], [1.498, 8.148, 5.209], [10.365, 4.466, 8.797], [9.996, 6.652, 12.593], [6.758, 9.815, 5.579], [2.825, 8.132, 7.42], [6.023, 3.338, 9.663], [8.307, 6.558, 8.09], [2.994, 7.885, 5.812], [2.256, 9.668, 12.209], [2.715, 0.402, 9.869], [5.533, 1.104, 14.346], [8.932, 0.849, 6.629], [0.484, 0.401, 13.528], [9.318, 9.075, 5.311], [3.603, 5.219, 6.89], [0.397, 2.699, 6.881], [4.455, 2.186, 7.276], [5.073, 0.924, 6.439], [4.782, 3.998, 10.471], [0.13, 5.571, 11.474], [5.297, 2.321, 8.675], [10.45, 8.149, 7.419], [1.056, 3.74, 7.99], [8.366, 9.424, 12.168], [9.045, 8.014, 8.248], [8.076, 9.159, 7.67], [2.512, 5.575, 23.623], [3.52, 1.508, 19.363], [9.508, 5.575, 23.619], [7.987, 5.751, 16.494], [3.33, 10.344, 17.501], [3.938, 6.478, 19.687], [2.007, 7.279, 19.614], [7.776, 0.251, 19.358], [9.501, 2.766, 23.679], [2.506, 0.324, 23.629], [0.759, 1.616, 23.257], [0.763, 0.363, 21.673], [0.894, 6.951, 15.735], [9.514, 9.454, 22.159], [9.512, 0.326, 23.63], [0.758, 3.089, 21.87], [4.26, 6.865, 23.255], [8.932, 0.76, 17.39], [4.513, 8.075, 18.336], [6.009, 8.015, 23.682], [7.852, 4.008, 19.151], [6.005, 0.324, 23.615], [2.86, 9.738, 15.692], [7.767, 0.358, 21.672], [2.51, 4.202, 22.151], [0.794, 5.838, 17.596], [2.45, 4.708, 19.668], [7.788, 8.97, 18.055], [8.101, 2.497, 16.118], [7.678, 5.993, 18.42], [9.505, 4.2, 22.153], [7.746, 5.611, 21.673], [0.518, 5.844, 19.606], [4.349, 10.054, 19.28], [5.964, 0.9, 18.712], [6.003, 4.205, 22.155], [2.512, 2.767, 23.68], [9.594, 4.469, 20.054], [2.51, 8.017, 23.681], [3.127, 7.677, 15.994], [2.598, 9.561, 20.08], [3.459, 2.728, 17.254], [7.764, 8.335, 21.87], [8.738, 2.101, 19.381], [6.005, 5.573, 23.633], [9.412, 9.727, 20.041], [4.248, 0.356, 21.668], [1.757, 2.724, 14.398], [6.01, 9.446, 22.152], [6.002, 2.765, 23.68], [0.464, 8.705, 17.256], [4.261, 8.331, 21.862], [6.29, 9.372, 20.074], [4.255, 1.616, 23.249], [2.293, 4.38, 17.552], [4.257, 3.079, 21.854], [5.959, 3.816, 19.964], [7.759, 6.864, 23.257], [0.763, 8.335, 21.86], [0.764, 5.612, 21.668], [7.752, 3.085, 21.86], [0.76, 9.016, 19.327], [0.762, 6.869, 23.251], [2.511, 9.453, 22.153], [4.264, 5.608, 21.671], [7.571, 7.609, 19.712], [3.999, 4.174, 15.258], [5.884, 6.755, 20.108], [7.755, 1.618, 23.251], [9.515, 8.015, 23.682], [1.008, 2.806, 17.927], [5.816, 5.19, 12.724], [5.002, 2.653, 18.571], [8.386, 6.616, 12.654], [1.468, 0.731, 15.966], [9.191, 7.269, 16.057], [5.731, 4.649, 14.555], [10.203, 1.715, 18.412], [4.508, 7.0, 16.881], [6.732, 6.582, 11.994], [9.12, 9.301, 16.566], [5.343, 2.585, 13.579], [2.316, 1.373, 17.929], [9.741, 7.339, 19.669], [0.894, 0.468, 18.686], [6.405, 0.046, 13.514], [8.906, 4.057, 17.271], [1.32, 8.746, 14.598], [6.619, 3.323, 17.56], [9.812, 2.154, 15.185], [6.455, 1.542, 15.599], [4.148, 3.34, 12.12], [5.975, 6.284, 15.983], [6.683, 9.397, 10.166]]}, "run_times": ["melt and quench of 2 cells with the learned potential PET-MAD, 64 runs (166 atoms): 2,218 to 4,771 s each on 4 vCPUs (AMD EPYC, Intel Xeon).", "r²SCAN relaxation, 128 runs (166 atoms): 93 to 1,556 s each on 16 vCPUs (AMD EPYC, Intel Xeon).", "HSE06 single point, 4 runs (166 atoms): 420 to 564 s each on 16 vCPUs (AMD EPYC)."]}